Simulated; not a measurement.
{"formula": "K3Mo10O30", "space_group": "C2/m", "property": "relaxed structure and ground state", "method": {"name": "MS2", "program": "VASP 6.6.1", "in_general": "The crystal is relaxed with density functional theory in VASP, a plane-wave PAW code, using MS2, a meta-GGA functional, with spin. DFT starts from a learned potential's guess (PET-MAD or PET-OMat) where that lies near the starting structure, and from the starting structure too where the guess goes far. A few collinear magnetic orders are tried wherever a moment survives, and the relaxation keeps the starting symmetry unless such an order lowers it. All this is at 0 K, for perfectly ordered crystals, without zero-point energy, spin–orbit coupling, a Hubbard U or long-range dispersion forces. VASP gives the energies, forces and stresses, and our own optimiser moves the atoms and the cell, with the stress corrected for the finite cutoff. In our tests, runs on one structure settled in states up to 0.17 eV per atom apart, and volumes were up to 8% too small."}, "structure": {"cell": {"a": 18.578, "b": 7.541, "c": 10.054, "beta": 118.96}, "sites": [["K", "2a", 0, 0, 0], ["K", "4i", 0.3159, 0, 0.7759], ["Mo", "4i", 0.2757, 0, 0.3252], ["Mo", "8j", 0.0787, 0.2453, 0.4583], ["Mo", "8j", 0.1385, 0.2502, 0.846], ["O", "4e", 0.25, 0.25, 0], ["O", "4i", 0.0797, 0, 0.489], ["O", "4i", 0.1424, 0, 0.8302], ["O", "4i", 0.1824, 0, 0.1648], ["O", "4i", 0.2542, 0, 0.4726], ["O", "4i", 0.3445, 0, 0.1888], ["O", "4i", 0.4144, 0, 0.5067], ["O", "8j", 0.038, 0.2522, 0.6463], ["O", "8j", 0.0899, 0.2796, 0.9492], ["O", "8j", 0.0996, 0.2473, 0.3124], ["O", "8j", 0.1843, 0.2576, 0.6615]], "relaxed_in": "MS2", "starting_structure": "a measured one from the Crystallography Open Database", "before_relaxation": {"space_group": "C2/m", "cell": {"a": 18.255, "b": 7.564, "c": 9.894, "beta": 117.6}, "sites": [["K", "2a", 0, 0, 0], ["K", "4i", 0.3118, 0, 0.7803], ["Mo", "4i", 0.2741, 0, 0.3264], ["Mo", "8j", 0.0795, 0.2446, 0.4572], ["Mo", "8j", 0.1385, 0.2501, 0.8463], ["O", "4e", 0.25, 0.25, 0], ["O", "4i", 0.0801, 0, 0.4891], ["O", "4i", 0.1412, 0, 0.8305], ["O", "4i", 0.1809, 0, 0.1633], ["O", "4i", 0.2502, 0, 0.474], ["O", "4i", 0.3437, 0, 0.187], ["O", "4i", 0.4109, 0, 0.5067], ["O", "8j", 0.0379, 0.254, 0.6459], ["O", "8j", 0.0884, 0.2821, 0.9508], ["O", "8j", 0.1014, 0.2444, 0.3085], ["O", "8j", 0.1853, 0.2578, 0.661]]}}, "values": {"volume_Å3_per_atom": 14.33, "density_g_per_cm3": 4.2, "formation_energy_eV_per_atom": -2.018, "band_gap_eV": 0.0, "magnetic_order": "none"}, "measured": ["Measured at an unlisted temperature: a = 18.255 Å, b = 7.564 Å, c = 9.894 Å and β = 117.60° (Zeitschrift für Kristallographie 149, 127, 1979; COD 8103530). The relaxed volume is 1.8% larger. In the measured cell, the relaxed fractional coordinates put every atom within 0.11 Å of its measured place."], "notes_on_the_results": {"notes": ["Relaxed K₃Mo₁₀O₃₀: space group C2/m, 43 atoms in the primitive cell, 14.33 Å³ per atom, 4.20 g/cm³", "Neighbours: K1 has 10 O (4 at 2.88, 2 at 2.97 and 4 at 3.34 Å) [2 more O at 3.78 Å]. K2 has 7 O at 2.69 to 2.96 Å [3 more O at 3.52 to 3.58 Å]. Mo1 has 6 O (2 at 1.70 to 1.71, 2 at 1.95 and 2 at 2.28 to 2.33 Å, the nearest two 105° apart) [MoO₆ octahedron, uneven bonds, angles 73 to 105°]. Mo2 has 6 O (5 at 1.69 to 2.04 and 1 at 2.35 Å) [MoO₆ octahedron, uneven bonds, angles 74 to 111°]. Mo3 has 6 O (1 at 1.69, 4 at 1.89 to 1.97 and 1 at 2.39 Å) [MoO₆ octahedron, uneven bonds, angles 72 to 104°]. O1, O2 and O3 have 2 Mo at 1.87 to 1.90 Å (162 to 180° apart). O4 and O5 have 1 Mo at 1.70 to 1.71 Å and 1 K at 2.69 to 2.97 Å. O6, O7 and O8 have 3 Mo (2 at 1.90 to 1.97 and 1 at 2.28 to 2.35 Å, the nearest two 146 to 162° apart). O9 has 1 Mo at 1.69 Å and 2 K at 2.88 and 2.96 Å. O10 has 1 Mo at 1.69 Å and 2 K at 2.87 and 3.34 Å. O11 has 3 Mo (1 at 1.95, 1 at 2.04 and 1 at 2.39 Å, the nearest two 105° apart) and 1 K at 2.89 Å. The shortest Mo–Mo distance is 3.17 Å and K–Mo 3.95 Å.", "Formation energy: −2.018 eV per atom, from bcc K (space group Im-3m), bcc Mo (space group Im-3m) and O₂ molecules.", "Magnetism: no moments. No lower state came from starting with parallel or opposed spins.", "Band gap (MS2): none, so it is a metal. Its Fermi level lies about 1.2 eV above a gap of about 0.8 eV, with 3 electrons between them for every 43 atoms. The density of states at the Fermi level, averaged over about 0.1 eV, is 0.08 per eV per atom."]}, "run_times": {"this_calculation": ["The learned potential PET-MAD, first guess at the structure, which DFT may not use (43 atoms): 21 s on 4 vCPUs (AMD EPYC).", "VASP, MS2 single point, 9 runs (43 atoms): from 11 min (10 k-points, spin-polarised, light settings) to 31 min (30 k-points, spin-polarised, light settings) on 16 vCPUs (AMD EPYC), summing to 3.1 h.", "The learned potential PET-OMat, finite-difference Hessian to precondition DFT's relaxation (43 atoms): 19 s on 4 vCPUs (AMD EPYC).", "VASP, MS2 relaxation (43 atoms, 36 k-points, 6 steps): 83 min on 32 vCPUs (AMD EPYC).", "VASP, MS2 single point with band energies (43 atoms, 100 k-points, bands at 79 k-points): 53 min on 32 vCPUs (AMD EPYC).", "Together these used 122 vCPU-hours."]}}